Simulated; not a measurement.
{"reaction": "[Ca(C₆H₄O₂)(H₂O)₆] ⇌ [Ca(C₆H₄O₂)(OH)(H₂O)₄]⁻ + H₂O + H⁺", "what": "Loss of a proton from Ca(II) with 1 × catecholate, at a net charge of 0", "ligand": {"name": "catecholate", "as_a_neutral_molecule": "C₆H₆O₂", "SMILES_without_its_movable_protons,_and_with_its_donors_numbered": "[O-:1]c1ccccc1[O-:2]"}, "about": "An equilibrium in water at 25 °C and infinite dilution, of the sort that decides what wet etches, cleans and polishes dissolve and keep in solution. A complex here has one central atom, and is given in its lowest form found, with whatever number of bound waters that has. Ions and ligands are crossed to fill series, so many of these species would really precipitate, polymerise or react further, or form too slowly to be seen, and none of that is considered.", "series": ["Loss of a proton from M(II) with 1 × catecholate, at a net charge of 0", "Loss of a proton from Ca(II) with 1 × L, at a net charge of 0", "Loss of a proton from Ca(II) with n × catecholate, at a net charge of +2 − 2n", "Loss of a proton from Ca(II) with 1 × catecholate, at a net charge of q"], "method": {"solvent": "There are two models of the water, both inside a continuum. The fuller one gives each solute 12 explicit outer waters, beyond any that are bound to its centre. The other has no outer waters. The continuum has no hydrogen bonds, and hydrates small or highly charged ions too weakly, so without outer waters a reaction that neutralises charge is often too favourable by many powers of ten.", "structures": "The learned potential OrbMol-v2, with a cheap continuum and corrections from DFT, searched the number of bound waters, the donors, the protons' places, the shape and the conformation. The lowest forms were then relaxed in B3LYP-D4 by PySCF, in C-PCM water with SMD's radii, with def2-SVP on H to F, def2-TZVP on heavier atoms (less the main groups' f functions), and diffuse functions on N, chalcogens and halogens. They were ranked by their free energy in ωB97M-V, the main method, less 8 kJ/mol for each bound water, which is our estimate of its gain from outer waters. The lowest was given outer waters, as were any close second and any likely form with one or two more bound waters, which may last only among outer ones. The lowest of those was then taken, by that method and the potential's vibrations, or by DFT's own where those were in doubt. It's used in every method. The model with no outer waters uses the form from which that cluster was begun, which needn't be its own lowest. Except under its clusters, a species is described below as it is with no outer waters.", "outer_waters": "The learned potential searched about 250 arrangements of the outer waters on that form, and B3LYP-D4 relaxed the whole of the likeliest cluster in which the solute keeps its protons and ligands. Its vibrations are from one-sided differences of DFT's forces, less the potential's estimate of their anharmonic error. A solute X has the chemical potential of X(H₂O)₁₂, less that of (H₂O)₁₂ at a twelfth of the liquid's concentration. One minimum so stands for the liquid's many arrangements. Bound waters may come off as it relaxes, which leaves more than 12 outer ones, and those further ones are subtracted at water's own chemical potential. The solute's conformation isn't searched again among the waters, so it may keep an inner hydrogen bond that they would really open. A free ligand, or an ion with only water's ligands, usually has the mean of two or three independent searches. Any CCSD(T) value with outer waters is ωB97M-V's, plus what CCSD(T) changes in the reaction without them, in which each proton is for this counted as H₃O⁺ less H₂O. There is none if a species has another form among the waters.", "free_energies": "All methods share the terms for nuclear motion: a rigid rotor with B3LYP-D4's unscaled harmonic vibrations, from differences of its forces, with Grimme's free-rotor entropy for modes under about 100 cm⁻¹. Small imaginary wavenumbers, which waters' nearly free turns often give, count as real. The terms include the spin's multiplicity and the symmetry number, which for a complex and its clusters is that of its donors on the nearest ideal polyhedron, halved if it's chiral and its ligand isn't. A linear complex has the whole molecule's, if that is larger. Other forms, conformers and orbital degeneracy aren't counted. Solutes are at 1 mol/L, and water is the pure liquid.", "energies": "Final energies are single points by PySCF, in the def2-TZVPD basis with density fitting, in SMD's continuum of water at 25 °C, with SMD18's radii for Br and I and at least 2 Å for each metal. Elements past Kr have def2's scalar-relativistic core potentials, and there is no other relativity, no spin–orbit coupling and no counterpoise correction. The second continuum is C-PCM, with 1.2 times the van der Waals radii (1.32 Å for H, and at least 2.4 Å for metals) and no surface tensions. The values in a vacuum are on the same structures. There most ions with two or more negative charges don't bind their last electrons, which only the basis holds in.", "water": "With outer waters, a water molecule's chemical potential is the step from (H₂O)₁₂ to (H₂O)₁₃, by the means of about 16 searches of each. Without them, it's that of one molecule in the continuum, at 55.34 mol/L.", "protons": "With outer waters, the proton's chemical potential is calculated, as the step from (H₂O)₁₂ to H⁺(H₂O)₁₂. Without them it isn't calculated: its hydration free energy is −1112.5 kJ/mol, which Tissandier and colleagues derived from measurements (as given by Kelly, Cramer and Truhlar, J. Phys. Chem. B 111, 408).", "properties": "Charges, spins and Wiberg's bond orders are of ωB97M-V's orbitals in SMD, in intrinsic atomic orbitals that are built on the free atoms' Hartree–Fock orbitals. The frontier levels are that calculation's too, where the lowest empty one is often a diffuse state, and the dipole is about the centre of mass.", "tests": "Of 464 species that were searched again with twice the starts, 13 came out over 14 kJ/mol lower with outer waters, which is 2.5 powers of ten in a constant, and 13 as much higher. The largest fall was 25 kJ/mol. Of 925 searches of outer waters on ions that had several, 1 ended over 25 kJ/mol above their middle one, or the lower of two. Such a stray is left out, but wouldn't be noticed in a complex with a ligand, which nearly always has only one. In 189 reactions with no outer waters, ωB97M-V/def2-QZVPPD was 2.9 kJ/mol from the main method on average (4.2% of their free energies' mean size). In 189 reactions with no outer waters, ωB97M-V by Psi4 was 0.9 kJ/mol from the main method on average (1.3% of their free energies' mean size).", "runs": "The runs below include those on rival forms, whose warnings needn't apply to the forms that are used."}, "results": [{"model": "with 12 outer waters", "equation": "[Ca(C₆H₄O₂)(H₂O)₆] ⇌ [Ca(C₆H₄O₂)(OH)(H₂O)₄]⁻ + H₂O + H⁺", "known_error": "Against 183 pKa values of complexes and oxoacids that were measured, or follow from measured constants, ωB97M-V's values with 12 outer waters were 1.6 powers of ten off on average (26% of their mean size), with a mean error of −0.3. The other methods' average misses were: PBE0-D3(BJ) 2.2, r²SCAN-D4 2.6, CCSD(T) 2.1 (on 81). Between like-charged cases that differ only in the ion or the ligand, the 1548 changes were off by 55% of their measured mean size, and 90% of the 1221 of a power of ten or more had the right sign. Within one oxidation state, the 563 changes were off by 80% of their measured mean size, and 85% of the 362 of a power of ten or more had the right sign. The check of ωB97M-V, whose marks were 2 powers of ten, 50% and 85%, was missed. For the 50 with this case's charges, the mean error was −1.0, with a standard deviation of 2.2. For the 6 with this ion, the mean error was −1.4, with a standard deviation of 2.6. Too few have this ligand to give an error for those.", "scatter": "Independent searches of one solute's outer waters scatter by about 6 kJ/mol, which here is a standard deviation of about 1.4 in the value.", "pKa": {"ωB97M-V": 12.6, "PBE0-D3(BJ)": 10.4, "r²SCAN-D4": 9.9}, "agreement": "The 3 methods agree in sign, and span 2.7, or 21% of ωB97M-V's value. They share the structures and the model of the water, whose errors aren't in that spread."}, {"model": "with no outer waters", "equation": "[Ca(C₆H₄O₂)(H₂O)₆] ⇌ [Ca(C₆H₄O₂)(OH)(H₂O)₅]⁻ + H⁺", "known_error": "Against 184 pKa values of complexes and oxoacids that were measured, or follow from measured constants, ωB97M-V's values with no outer waters were 3.7 powers of ten off on average (61% of their mean size), with a mean error of −1.6. The other methods' average misses were: PBE0-D3(BJ) 3.7, r²SCAN-D4 3.6, LC-ωPBE-D3(BJ) 3.8, CCSD(T) 4.3 (on 98). Between like-charged cases that differ only in the ion or the ligand, the 1583 changes were off by 91% of their measured mean size, and 87% of the 1256 of a power of ten or more had the right sign. Within one oxidation state, the 564 changes were off by 118% of their measured mean size, and 85% of the 363 of a power of ten or more had the right sign. The check of ωB97M-V, whose marks were 2 powers of ten, 50% and 85%, was missed. For the 51 with this case's charges, the mean error was −1.4, with a standard deviation of 3.9. For the 6 with this ion, the mean error was −0.5, with a standard deviation of 2.7. Too few have this ligand to give an error for those.", "pKa": {"ωB97M-V": 15.4, "PBE0-D3(BJ)": 18.2, "r²SCAN-D4": 16.2, "LC-ωPBE-D3(BJ)": 18.6}, "agreement": "The 4 methods agree in sign, and span 3.2, or 21% of ωB97M-V's value. They share the structures and the model of the water, whose errors aren't in that spread.", "in_another_continuum": {"ωB97M-V in C-PCM": 15.3}}], "free_energy's_parts_kJ_per_mol": {"ωB97M-V energy in a vacuum": 1308.7, "ωB97M-V SMD solvation": -66.2, "the protons' cited hydration": -1112.5, "B3LYP-D4 nuclear motion, with spin and symmetry": -42.2, "total with no outer waters": 87.7, "ωB97M-V change to the model with outer waters": -16.0, "total with 12 outer waters": 71.7}, "species": [{"species": "[Ca(C₆H₄O₂)(H₂O)₆]", "spin": "singlet", "coordination_number": 7, "shape": "capped octahedral", "opposite_each_other": ["H₂O and H₂O", "H₂O and H₂O", "H₂O and phenolic O of C₆H₄O₂"], "bonds_to_the_centre": [{"donor": "phenolic O of C₆H₄O₂", "B3LYP-D4_lengths_Å": [2.274], "ωB97M-V_bond_orders": [0.07]}, {"donor": "H₂O", "B3LYP-D4_lengths_Å": [2.415, 2.416, 2.421, 2.439, 2.45, 2.612], "ωB97M-V_bond_orders": [0.06, 0.06, 0.06, 0.06, 0.06, 0.04]}], "ωB97M-V_charges_e": {"Ca": 1.77, "C₆H₄O₂": -1.59, "H₂O, on average": -0.03}, "most_positive_proton": {"on": "O", "ωB97M-V_charge_e": 0.428, "B3LYP-D4_bond_length_Å": 0.97}, "ωB97M-V_levels_eV": {"highest filled": -7.034, "lowest empty": 0.487}, "ωB97M-V_dipole_D": 22.95, "ωB97M-V_SMD_solvation_energy_kJ_per_mol": -231.7, "B3LYP-D4_zero_point_energy_kJ_per_mol": 598.9, "symmetry_number": 1, "searched": {"relaxations by the learned potential": 352, "constitutions ranked by DFT": 54, "forms that DFT began to relax": 12}, "other_forms": [{"form": "[Ca(C₆H₄O₂)(H₂O)₇]", "spin": "singlet", "shape": "square antiprismatic", "donors": {"phenolic O of C₆H₄O₂": 1, "H₂O": 7}, "free_energy_above_it_with_no_outer_waters_kJ_per_mol": {"ωB97M-V": 5.5, "PBE0-D3(BJ)": 7.0, "r²SCAN-D4": 2.2, "LC-ωPBE-D3(BJ)": 8.9}}, {"form": "[Ca(C₆H₄O₂)(H₂O)₅]", "spin": "singlet", "shape": "capped trigonal prismatic", "donors": {"phenolic O of C₆H₄O₂": 2, "H₂O": 5}, "free_energy_above_it_with_no_outer_waters_kJ_per_mol": {"ωB97M-V": 2.9, "PBE0-D3(BJ)": 6.5, "r²SCAN-D4": 9.2, "LC-ωPBE-D3(BJ)": 3.3}}], "B3LYP-D4_harmonic_wavenumbers_cm⁻¹": "19 37 39 52 64 72 80 97 101 104 107 119 124 134 151 164 176 178 199 206 215 220 243 250 264 277 288 293 323 330 348 353 363 368 383 398 438 483 527 572 580 605 611 613 753 758 793 861 863 893 933 956 971 1050 1055 1106 1139 1225 1277 1302 1329 1460 1511 1572 1576 1577 1578 1598 1605 1616 1630 2668 2780 3148 3152 3165 3178 3181 3767 3768 3771 3820 3820 3821 3844 3847 3850", "B3LYP-D4_atoms_Å": "Ca 0.000 0.000 0.000; O 2.479 -1.251 -2.146; C 2.887 -2.306 -1.424; C 3.906 -3.156 -1.892; C 4.353 -4.266 -1.157; C 3.774 -4.546 0.082; C 2.756 -3.714 0.573; C 2.289 -2.595 -0.143; O 1.323 -1.818 0.342; H 4.352 -2.926 -2.865; H 5.149 -4.901 -1.558; H 4.107 -5.405 0.672; H 2.295 -3.924 1.544; O -0.326 -1.312 2.236; O -0.946 1.955 -1.134; O -2.321 -0.671 0.051; O 2.110 0.899 -0.774; O 0.175 1.684 1.723; O -0.057 -0.829 -2.293; H 0.428 -1.768 1.765; H 0.056 -0.943 3.046; H -1.667 2.472 -0.743; H -1.168 1.886 -2.076; H -2.632 -1.399 0.611; H -2.900 -0.677 -0.727; H 2.370 0.089 -1.340; H 2.155 1.667 -1.362; H 0.260 2.635 1.555; H -0.216 1.611 2.607; H 0.929 -1.097 -2.316; H -0.557 -1.639 -2.472", "forms_compared_with_outer_waters": {"about": "Each is from its own search, and as DFT left it. Their free energies are by ωB97M-V and the learned potential's vibrations, and are unsure by about 10 kJ/mol. ", "forms": [{"form": "[Ca(C₆H₄O₂)(H₂O)₆]", "spin": "singlet", "shape": "capped trigonal prismatic", "donors": {"phenolic O of C₆H₄O₂": 1, "H₂O": 6}, "free_energy_kJ_per_mol": 0}, {"form": "[Ca(C₆H₄O₂)(H₂O)₆]", "spin": "singlet", "shape": "pentagonal bipyramidal", "donors": {"phenolic O of C₆H₄O₂": 1, "H₂O": 6}, "free_energy_kJ_per_mol": 12}]}, "its_clusters_with_outer_waters": [{"hydrogen_bonds_given_to_the_outer_waters": 7, "hydrogen_bonds_taken_from_them": 5, "ωB97M-V_charge_on_them_e": -0.02, "B3LYP-D4_bonds_to_the_centre_Å": {"phenolic O of C₆H₄O₂": [2.326], "H₂O": [2.413, 2.416, 2.419, 2.426, 2.484, 2.553]}, "ωB97M-V_chemical_potential_less_that_with_no_outer_waters_kJ_per_mol": -33.7}], "the_first_cluster's_B3LYP-D4_atoms_Å": "Ca 0.000 0.000 0.000; O 3.201 -0.652 -1.829; C 3.265 -1.917 -1.362; C 4.047 -2.882 -2.019; C 4.074 -4.222 -1.608; C 3.303 -4.618 -0.513; C 2.533 -3.667 0.172; C 2.502 -2.311 -0.211; O 1.782 -1.418 0.471; H 4.633 -2.562 -2.885; H 4.689 -4.946 -2.149; H 3.301 -5.660 -0.181; H 1.934 -3.961 1.040; O -0.181 -1.195 2.249; O -1.612 1.423 -1.109; O -1.670 -1.734 -0.302; O 1.903 1.313 -0.702; O -0.164 1.830 1.564; O 0.465 -0.752 -2.321; H 0.623 -1.621 1.866; H 0.170 -0.606 2.950; H -1.828 2.320 -0.760; H -1.417 1.545 -2.061; H -2.190 -2.098 0.431; H -2.234 -1.818 -1.085; H 2.452 0.580 -1.121; H 1.745 1.997 -1.390; H 0.166 2.672 1.174; H 0.346 1.669 2.388; H 1.448 -0.671 -2.312; H 0.316 -1.719 -2.474; O 1.209 0.780 3.707; H 1.423 1.037 4.616; H 2.058 0.463 3.288; O 3.990 2.111 0.797; H 4.674 1.761 0.181; H 3.153 1.900 0.306; O -2.135 3.921 -0.039; H -2.482 4.566 -0.674; H -1.209 4.201 0.129; O 3.295 -0.165 2.305; H 2.757 -0.638 1.608; H 3.645 0.629 1.845; O 0.427 -3.457 -2.684; H 0.995 -3.698 -1.932; H 1.038 -3.415 -3.461; O 3.203 -0.647 -4.476; H 3.247 -0.605 -3.473; H 2.575 0.047 -4.728; O 1.110 3.285 -2.450; H 0.548 2.699 -3.013; H 1.740 3.712 -3.048; O 0.626 4.152 0.216; H 1.502 4.418 0.587; H 0.806 3.894 -0.713; O -0.468 1.403 -3.653; H -0.126 0.524 -3.351; H -0.777 1.288 -4.563; O 3.132 4.680 1.243; H 3.578 3.816 1.066; H 3.629 5.334 0.729; O 5.434 0.680 -1.124; H 5.760 1.147 -1.907; H 4.626 0.183 -1.437; O 2.063 -3.121 -4.867; H 2.461 -2.218 -4.765; H 1.535 -3.073 -5.678"}, {"species": "[Ca(C₆H₄O₂)(OH)(H₂O)₅]⁻", "spin": "singlet", "coordination_number": 8, "shape": "distorted dodecahedral", "bonds_to_the_centre": [{"donor": "phenolic O of C₆H₄O₂", "B3LYP-D4_lengths_Å": [2.328, 2.412], "ωB97M-V_bond_orders": [0.07, 0.05]}, {"donor": "OH", "B3LYP-D4_lengths_Å": [2.41], "ωB97M-V_bond_orders": [0.06]}, {"donor": "H₂O", "B3LYP-D4_lengths_Å": [2.509, 2.553, 2.557, 2.565, 2.611], "ωB97M-V_bond_orders": [0.05, 0.05, 0.05, 0.04, 0.04]}], "ωB97M-V_charges_e": {"Ca": 1.77, "C₆H₄O₂": -1.7, "H₂O, on average": -0.07, "OH": -0.72}, "most_positive_proton": {"on": "O", "ωB97M-V_charge_e": 0.417, "B3LYP-D4_bond_length_Å": 0.969}, "ωB97M-V_levels_eV": {"highest filled": -6.977, "lowest empty": 0.615}, "ωB97M-V_dipole_D": 7.4, "ωB97M-V_SMD_solvation_energy_kJ_per_mol": -297.8, "B3LYP-D4_zero_point_energy_kJ_per_mol": 571.2, "symmetry_number": 0.5, "searched": {"relaxations by the learned potential": 176, "constitutions ranked by DFT": 23, "forms that DFT began to relax": 9}, "other_forms": [{"form": "[Ca(C₆H₄O₂)(OH)(H₂O)₅]⁻", "spin": "singlet", "shape": "pentagonal bipyramidal", "donors": {"phenolic O of C₆H₄O₂": 1, "H₂O": 5, "OH": 1}, "free_energy_above_it_with_no_outer_waters_kJ_per_mol": {"ωB97M-V": 1.6, "PBE0-D3(BJ)": -4.2, "r²SCAN-D4": -1.9, "LC-ωPBE-D3(BJ)": -2.4}}, {"form": "[Ca(C₆H₄O₂)(OH)(H₂O)₄]⁻", "spin": "singlet", "shape": "capped trigonal prismatic", "donors": {"phenolic O of C₆H₄O₂": 2, "H₂O": 4, "OH": 1}, "free_energy_above_it_with_no_outer_waters_kJ_per_mol": {"ωB97M-V": 1.7, "PBE0-D3(BJ)": 0.3, "r²SCAN-D4": 5.3, "LC-ωPBE-D3(BJ)": -1.7}}], "B3LYP-D4_harmonic_wavenumbers_cm⁻¹": "12 26 44 57 80 84 92 98 109 116 124 128 144 152 175 183 207 237 245 256 284 289 305 322 322 326 338 339 351 360 388 405 414 463 489 508 518 565 584 585 606 656 750 758 782 799 857 862 895 929 933 969 980 1045 1104 1139 1228 1285 1290 1341 1462 1510 1568 1570 1578 1582 1602 1602 1614 2912 2995 3148 3152 3164 3172 3179 3310 3526 3817 3817 3819 3819 3821 3825", "B3LYP-D4_atoms_Å": "Ca 0.000 0.000 0.000; O 1.980 0.269 -1.351; C 1.753 0.742 -2.583; C 2.790 1.059 -3.475; C 2.528 1.545 -4.768; C 1.207 1.719 -5.185; C 0.153 1.409 -4.309; C 0.388 0.924 -3.010; O -0.597 0.637 -2.158; H 3.822 0.917 -3.137; H 3.359 1.784 -5.439; H 0.987 2.096 -6.188; H -0.886 1.545 -4.627; O -1.892 -1.351 -1.084; O 2.107 0.350 1.317; O -0.635 -1.333 2.088; O 0.053 2.573 0.439; O 1.201 -2.132 -0.725; O -1.653 0.948 1.476; H -2.586 1.032 1.233; H 1.747 -1.388 -1.109; H -2.802 -1.120 -0.847; H 2.527 0.448 0.433; H -1.218 -2.096 1.966; H -0.707 2.176 0.971; H 2.547 -0.409 1.729; H 1.780 -2.586 -0.095; H -1.629 -0.708 -1.794; H -1.235 -0.519 2.062; H 0.697 2.884 1.092", "forms_compared_with_outer_waters": {"about": "Each is from its own search, and as DFT left it. Their free energies are by ωB97M-V and the learned potential's vibrations, and are unsure by about 10 kJ/mol. ", "forms": [{"form": "[Ca(C₆H₄O₂)(OH)(H₂O)₄]⁻", "spin": "singlet", "shape": "capped octahedral", "donors": {"phenolic O of C₆H₄O₂": 2, "H₂O": 4, "OH": 1}, "free_energy_kJ_per_mol": 0}, {"form": "[Ca(C₆H₄O₂)(OH)(H₂O)₄]⁻", "spin": "singlet", "shape": "octahedral", "donors": {"phenolic O of C₆H₄O₂": 1, "H₂O": 4, "OH": 1}, "free_energy_kJ_per_mol": 22}]}, "its_clusters_with_outer_waters": [{"its_form_in_this_cluster": {"form": "[Ca(C₆H₄O₂)(OH)(H₂O)₄]⁻", "spin": "singlet", "shape": "capped octahedral", "donors": {"phenolic O of C₆H₄O₂": 2, "H₂O": 4, "OH": 1}}, "hydrogen_bonds_given_to_the_outer_waters": 8, "hydrogen_bonds_taken_from_them": 7, "ωB97M-V_charge_on_them_e": -0.33, "B3LYP-D4_bonds_to_the_centre_Å": {"phenolic O of C₆H₄O₂": [2.339, 2.443], "OH": [2.361], "H₂O": [2.429, 2.472, 2.529, 2.551]}, "ωB97M-V_chemical_potential_less_that_with_no_outer_waters_kJ_per_mol": -56.8}], "the_first_cluster's_B3LYP-D4_atoms_Å": "Ca 0.000 0.000 0.000; O 1.954 0.459 -1.393; C 1.655 1.200 -2.466; C 2.632 1.877 -3.217; C 2.288 2.659 -4.332; C 0.950 2.772 -4.715; C -0.043 2.105 -3.978; C 0.279 1.323 -2.858; O -0.655 0.679 -2.140; H 3.678 1.780 -2.912; H 3.071 3.174 -4.896; H 0.670 3.376 -5.583; H -1.096 2.187 -4.266; O -1.782 -1.743 -0.541; O 1.712 -0.024 1.723; O -0.989 -1.982 3.210; O 0.209 2.445 0.302; O 1.212 -2.026 -0.910; O -1.519 0.198 1.796; H -2.422 -0.017 1.517; H 1.843 -1.331 -1.209; H -2.647 -1.351 -0.269; H 2.594 0.241 1.389; H -1.102 -2.688 2.540; H -0.319 2.738 1.075; H 1.844 -0.805 2.314; H 1.655 -2.634 -0.281; H -1.845 -1.800 -1.522; H -1.183 -1.129 2.702; H 1.088 2.880 0.381; O 2.740 3.592 0.432; H 3.254 2.745 0.403; H 2.924 3.968 1.306; O -4.019 -0.300 0.097; H -4.872 -0.625 -0.226; H -3.741 0.410 -0.543; O 1.715 -3.900 1.056; H 2.097 -4.778 0.910; H 0.733 -4.019 1.025; O -3.043 3.755 0.120; H -2.629 3.407 0.951; H -3.949 3.991 0.369; O -1.883 -1.314 -3.310; H -1.392 -0.515 -2.944; H -2.790 -0.981 -3.479; O -1.710 2.682 2.234; H -1.653 1.642 2.143; H -1.726 2.899 3.176; O 3.789 1.100 0.241; H 3.138 0.840 -0.511; H 4.675 0.844 -0.051; O -4.349 0.082 -3.543; H -4.028 0.710 -2.856; H -5.111 -0.361 -3.138; O -3.076 1.593 -1.615; H -3.045 2.401 -1.051; H -2.128 1.339 -1.830; O 1.737 -2.246 3.319; H 0.751 -2.151 3.381; H 1.857 -2.915 2.611; O -1.016 -3.815 1.020; H -1.600 -4.581 0.912; H -1.334 -3.133 0.372; O 0.081 -3.321 -3.103; H 0.515 -2.900 -2.327; H -0.668 -2.721 -3.294"}], "run_times": ["a search by a learned potential (OrbMol-v2, with a cheap continuum), with single points by B3LYP-D4 in C-PCM water in PySCF, 2 runs (3 to 34 atoms): 18 to 1,631 s each on 8 vCPUs (AMD EPYC).", "relaxation of the likeliest forms by B3LYP-D4 in C-PCM water, in PySCF, 4 runs (33 to 37 atoms): 235 to 1,649 s each on 16 vCPUs (AMD EPYC, Intel Xeon).", "a search by a learned potential (OrbMol-v2, with a cheap continuum), with single points and forces by B3LYP-D4 in C-PCM water in PySCF, 2 runs (33 to 37 atoms): 1,543 to 1,650 s each on 8 vCPUs (AMD EPYC).", "relaxation of the likeliest forms by B3LYP-D4 in C-PCM water, in PySCF (3 atoms): 17 s on 4 vCPUs (AMD EPYC).", "vibrations by B3LYP-D4 in C-PCM water, in PySCF (3 atoms): 5 s on 4 vCPUs (AMD EPYC).", "def2-TZVPD single points in PySCF, in four functionals in SMD water, and in ωB97M-V also in C-PCM and a vacuum (3 atoms): 11 s on 4 vCPUs (AMD EPYC).", "def2-TZVPD single points in PySCF, in four functionals in SMD water, and in ωB97M-V also in C-PCM and a vacuum, 11 runs (27 to 34 atoms): 631 to 1,289 s each on 8 vCPUs (AMD EPYC, Intel Xeon).", "vibrations by B3LYP-D4 in C-PCM water, in PySCF, 5 runs (27 to 31 atoms): 859 to 1,806 s each on 16 vCPUs (AMD EPYC, Intel Xeon).", "vibrations by B3LYP-D4 in C-PCM water, in PySCF, 2 runs (34 atoms): 1,029 to 1,275 s each on 32 vCPUs (AMD EPYC, Intel Xeon).", "a search of outer waters by a learned potential (OrbMol-v2, with a cheap continuum), 4 runs (66 to 70 atoms): 1,257 to 2,334 s each on 32 vCPUs (AMD EPYC, Intel Xeon).", "relaxation with outer waters by B3LYP-D4 in C-PCM water, in PySCF, 4 runs (66 to 70 atoms): 983 to 1,408 s each on 32 vCPUs (AMD EPYC, Intel Xeon).", "def2-TZVPD single points in PySCF, in three functionals in SMD water (70 atoms): 1,425 s on 60 vCPUs (Intel Xeon).", "def2-TZVPD single points in PySCF, in three functionals in SMD water, 3 runs (66 to 67 atoms): 1,567 to 2,817 s each on 32 vCPUs (AMD EPYC).", "vibrations with outer waters by B3LYP-D4 in C-PCM water, in PySCF, 8 runs (66 to 67 atoms): 2,909 to 5,709 s each on 32 vCPUs (AMD EPYC, Intel Xeon)."]}